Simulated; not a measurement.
{"formula": "BaCrO3", "space_group": "P6_3/mmc", "property": "electric field gradients and quadrupole couplings", "method": {"name": "r²SCAN+U (U = 1 eV on Cr)", "program": "dft", "known_error": "In our tests on 74 crystals, none a known magnet or with a U, 83 quadrupole couplings lay typically 10% from the measured ones, but small ones can be far off, and in four salts with nearly degenerate d orbitals Fe's Mössbauer splittings were mostly 1.6 to 3 times too large."}, "notes": ["The gradients are for atoms at rest. Vzz is the tensor's principal value of largest size. A coupling is the size of eQVzz/h, for the isotope's tabulated quadrupole moment Q (Stone, IAEA, INDC(NDS)-0833, 2021). A site's number counts its element's sites in the structure's order.", "The gradients are those of the magnetic state, whose order, uneven filling of the orbitals or slight distortion can give a site a gradient or an asymmetry that the structure's symmetry forbids. Where it makes a site's atoms differ, the largest is given. An NQR line leaves out the hyperfine field of that order, which would split it.", "The remaining notes are on the crystal's structure and ground state.", "r²SCAN+U can choose the wrong magnetic order, or give one to a crystal that really has none."], "caution": "Some of these results are doubtful; see the notes after them.", "structure": {"cell": {"a": 5.658, "c": 9.267}, "sites": [["Ba", "2a", 0, 0, 0], ["Ba", "2c", "1/3", "2/3", 0.25], ["Cr", "4f", "1/3", "2/3", 0.6104], ["O", "6g", 0.5, 0, 0], ["O", "6h", 0.8126, 0.6252, 0.25]], "relaxed_in": "r²SCAN+U (U = 1 eV on Cr)", "starting_structure": "a calculated one from the Materials Project"}, "values": {"sites": {"Ba1": {"Vzz_1e21_V_per_m2": 7.34, "asymmetry": 0.0, "isotope": "137Ba", "quadrupole_coupling_size_MHz": 41.9, "highest_NQR_line_MHz": 20.9}, "Ba2": {"Vzz_1e21_V_per_m2": 2.0, "asymmetry": 0.0, "isotope": "137Ba", "quadrupole_coupling_size_MHz": 11.4, "highest_NQR_line_MHz": 5.7}, "Cr": {"Vzz_1e21_V_per_m2": -0.12, "asymmetry": 0.0, "isotope": "53Cr", "quadrupole_coupling_size_MHz": 0.448, "highest_NQR_line_MHz": 0.224}, "O1": {"Vzz_1e21_V_per_m2": 4.98, "asymmetry": 0.02, "Vzz_axis": "towards a neighbouring Cr", "isotope": "17O", "quadrupole_coupling_size_MHz": 3.09, "highest_NQR_line_MHz": 0.926}, "O2": {"Vzz_1e21_V_per_m2": -5.35, "asymmetry": 0.06, "Vzz_axis": "at right angles to c", "isotope": "17O", "quadrupole_coupling_size_MHz": 3.31, "highest_NQR_line_MHz": 0.993}}}, "ground_state": {"method": "r²SCAN+U", "program": "dft", "energy_above_hull_meV_per_atom": 64, "magnetic_order": "ferromagnetic"}, "notes_on_the_results": {"notes": ["By Löwdin's projections, O1's p orbital along the axis of Vzz holds 1.58 electrons, and the two across it 1.67 each on average; O2's p orbital along the axis of Vzz holds 1.70 electrons, and the two across it 1.59 each on average. These counts move charge from anions to cations, so they compare only between sites with like neighbours, and to about 0.03 electron. In our tests an imbalance of under 0.2 electron followed the gradient poorly.", "At Ba1, Ba2 and Cr, a coarser mesh of k-points may change the gradient by up to a quarter, or by 0.04 × 10²¹ V/m² where it is small.", "The remaining notes are on the crystal's structure and ground state.", "The Cr ions lie on a symmetry axis and, by a rough count from the net moment, may have their d level partly filled. Uniform strains that split it led to no clearly lower state, but no run started from a Jahn–Teller distortion that alternates from ion to ion. So r²SCAN+U could have missed a gap that needs such a distortion, or an order of the orbitals or charges.", "The electrons with a U may settle in several states, and this is the lowest that a search found in this cell.", "The crystal comes out as a metal with its U, which suits insulators: a U favours moments, and an order of charges or orbitals that would open a gap can be missed."]}, "run_times": {"this_property": ["r²SCAN+U single point with electric field gradients, 2 runs (20 atoms, spin-polarised): 28 s (486 k-points) and 37 s (847 k-points) on 16 vCPUs (AMD EPYC).", "r²SCAN+U single point (20 atoms, 486 k-points, spin-polarised): 42 s on 16 vCPUs (AMD EPYC).", "Together these used 29 vCPU-minutes."]}}